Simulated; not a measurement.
{"formula": "RbSO2F", "space_group": "P2_1/m", "property": "surface energy and band edges", "of": {"face": "(1 1 -1)", "termination": "O, with SF at 0.56 Å beneath it as cut"}, "method": {"name": "r²SCAN on a slab, with HSE06 for the band edges that are marked so", "program": "dft", "known_error": "In our tests on ten faces, ionisation energies were on average 0.4 eV off in HSE06 and 0.8 in r²SCAN, and up to 1.1 and 1.7 too low (MgO), and seven faces' affinities 0.3 and 0.4 eV off on average, and up to 0.9 and 1.2; the surface energy is untested."}, "notes": ["The cut breaks 7.4 Rb–O (2.95 to 2.97 Å), 3.7 Rb–F (3.20 Å) and 3.7 Rb–S (3.72 Å) bonds per nm², besides 7.4 Rb–S (3.83 to 3.92 Å) contacts, for the two new faces together.", "The slab is bare and stoichiometric. A learned potential (PET-OMat) chose its cut and starting positions, from which r²SCAN relaxed it, with its middle held. A reconstruction may have been missed.", "The remaining notes are on the crystal's structure and ground state.", "The gap in r²SCAN is typically 20 to 30% too narrow, by our tests."], "caution": "Some of these results are doubtful; see the notes after them.", "values": {"surface_energy_J_per_m2": 0.13, "ionisation_energy_eV": 6.52, "electron_affinity_eV": 1.89, "ionisation_energy_hse06_eV": 7.25, "electron_affinity_hse06_eV": 1.45, "gap_at_face_eV": 4.63, "tensile_surface_stress_averaged_over_directions_N_per_m": 0.2, "outer_atoms_move_out_from_slab_middle_A": {"O": -0.05}}, "structure": {"cell": {"a": 4.78, "b": 5.918, "c": 7.058, "beta": 106.19}, "sites": [["Rb", "2e", 0.1623, 0.25, 0.2852], ["S", "2e", 0.3966, 0.25, 0.8243], ["O", "4f", 0.3308, 0.0447, 0.7026], ["F", "2e", 0.7831, 0.25, 0.8737]], "relaxed_in": "r²SCAN", "starting_structure": "a calculated one from the Materials Project", "slab": {"atoms": 50, "thickness_A": 17.7, "surface_cell": {"a": 7.34, "b": 7.61, "gamma": 76.1}}}, "ground_state": {"method": "r²SCAN", "program": "dft", "energy_above_hull_meV_per_atom": 53, "magnetic_order": "none"}, "notes_on_the_results": {"notes": ["The face is weakly bound and r²SCAN lacks long-range dispersion forces, so its surface energy may be too low."]}, "run_times": {"this_property": ["The learned potential PET-OMat, first guess at the structure, which DFT may not use (10 atoms): 8 s on 4 vCPUs (Intel Xeon).", "The learned potential PET-OMat, screening and relaxations of candidate slabs, 3 runs (at most 128 atoms): from 78 s (1 face) to 3.9 min (14 faces) on 16 vCPUs, summing to 6.6 min.", "r²SCAN relaxation in a fixed cell, 8 runs (cell with vacuum): from 9 s (20 atoms, 12 k-points, 5 steps) to 33 s (50 atoms, 9 k-points, 6 steps) on 16 vCPUs (AMD EPYC), summing to 2.2 min.", "r²SCAN single point, 10 runs: from 8 s (10 atoms, 80 k-points) to 28 s (30 atoms, 12 k-points, cell with vacuum) on 4 vCPUs (AMD EPYC), summing to 2.6 min.", "r²SCAN single point, 5 runs (cell with vacuum): from 10 s (30 atoms, 9 k-points) to 20 s (50 atoms, 12 k-points) on 16 vCPUs (AMD EPYC), summing to 70 s.", "r²SCAN single point with band energies, 4 runs (cell with vacuum): from 16 s (30 atoms, 20 k-points, bands at 28 k-points) to 54 s (50 atoms, 9 k-points, bands at 20 k-points) on 16 vCPUs (AMD EPYC), summing to 2.2 min.", "r²SCAN single point with band energies, 2 runs (10 atoms, bands at 1 k-point): 6 s (30 k-points) and 7 s (36 k-points) on 4 vCPUs (AMD EPYC).", "HSE06 single point with band energies (10 atoms, 30 k-points, bands at 3 k-points): 8 s on 16 vCPUs (AMD EPYC).", "HSE06 single point, 4 runs (cell with vacuum): from 13 s (20 atoms, 9 k-points) to 34 s (30 atoms, 6 k-points) on 16 vCPUs (AMD EPYC), summing to 97 s.", "Together these used 3.9 vCPU-hours.", "These runs were for 4 cuts of its faces together."]}}